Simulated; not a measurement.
{"formula": "ZnTiO3", "space_group": "Cmc2_1", "property": "relaxed structure and formation energy", "method": {"name": "r²SCAN", "program": "dft", "known_error": "On oxides and halides in our tests, it missed measured formation enthalpies by 0.07 eV per atom and volumes by 1% on average. Its competing phases and elements may have used any of our builds. Put on one zero, their energies agreed within 0.13 meV per atom in nine of ten, but about one magnetic run in fifty ended in another state."}, "notes": ["A learned potential took the relaxation's first steps, and DFT finished it. No distortion of lower symmetry was looked for, except any that an order of spins or orbitals brings, so the crystal may be unstable against one.", "The hull is built from a list of measured and predicted phases of these elements, in the same method. Most of those were relaxed by a learned potential and then loosely by DFT, which in a few left the potential's cell as it was.", "In our tests the cohesive energies of 22 transition metals missed by 0.4 eV per atom on average, and a compound carries its elements' errors in proportion.", "A label such as O1 counts that element's sites, in the structure's order.", "The formation energy is relative to hcp Zn, ω-Ti (lower in r²SCAN than its usual form) and O₂ molecules.", "The gap in r²SCAN is typically 20 to 30% too narrow, by our tests."], "structure": {"cell": {"a": 3.02, "b": 13.706, "c": 5.093}, "sites": [["Zn", "4a", 0, 0.0455, 0], ["Ti", "4a", 0, 0.3268, 0.0194], ["O", "4a", 0, 0.0964, 0.3496], ["O", "4a", 0, 0.2448, 0.6625], ["O", "4a", 0, 0.4193, 0.2816]], "relaxed_in": "r²SCAN", "before_relaxation": {"source": "a calculated one from the Alexandria database", "space_group": "Cmc2_1", "cell": {"a": 3.05, "b": 13.902, "c": 5.179}, "sites": [["Zn", "4a", 0, 0.0461, 0], ["Ti", "4a", 0, 0.3267, 0.0206], ["O", "4a", 0, 0.0954, 0.3497], ["O", "4a", 0, 0.2445, 0.6556], ["O", "4a", 0, 0.4168, 0.2827]]}}, "values": {"formation_energy_eV_per_atom": -2.594, "energy_above_hull_meV_per_atom": 69, "cohesive_energy_eV_per_atom": 5.53, "band_gap_eV": 2.79, "gap_is_direct": false, "least_direct_gap_eV": 2.87, "density_g_per_cm3": 5.08, "volume_Å3_per_atom": 10.54, "magnetic_order": "none", "dimensions_of_bonding": 3, "is_polar": true, "nearest_neighbours_Å": {"Ti–O": 1.84, "Zn–O": 1.91}, "neighbours": {"Zn": "6 O (4 at 1.91 to 2.09 and 2 at 2.71 Å) [1 more O at 3.23 Å]", "Ti": "6 O at 1.84 to 2.14 Å [TiO₆ octahedron, uneven bonds, angles 81 to 102°]", "O1": "2 Zn at 1.91 and 2.09 Å and 2 Ti at 2.03 Å", "O2": "3 Ti (2 at 1.94 and 1 at 2.14 Å)", "O3": "1 Ti at 1.84 Å and 4 Zn (2 at 1.94 and 2 at 2.71 Å)"}, "shortest_distances_of_other_pairs_Å": {"Zn–Zn": 2.84, "Ti–Ti": 3.02, "Zn–Ti": 3.36}, "lowest_mixture_of_other_formulas": [{"formula": "Zn2Ti3O8", "space_group": "P4_332", "share_of_atoms": 0.867, "formation_energy_eV_per_atom": -2.822, "structure_is_from": "the Materials Project"}, {"formula": "ZnO", "space_group": "P6_3mc", "share_of_atoms": 0.133, "formation_energy_eV_per_atom": -1.636, "structure_is_from": "the Materials Project"}], "energy_above_that_mixture_meV_per_atom": 69}, "measured": ["Measured on ZnTiO3 (R-3): band gap 3.06 eV.", "Measured on ZnTiO3 (R-3): band gap 3.1 eV.", "Measured on ZnTiO3 (R-3): density 5.12 g/cm³ (298 K).", "Measured on ZnTiO3 (R-3): density 5.16 g/cm³.", "Measured on ZnTiO3 (R-3): formation enthalpy -309.1 kcal/mol (298 K)."], "notes_on_the_results": {"notes": ["Through its 6 O, Zn shares faces with 2 Zn, edges with 2 Zn and 2 Ti, and corners with 4 Zn (Zn–O–Zn 125°) and 4 Ti. Through its 6 O, Ti shares edges with 2 Zn and 2 Ti, and corners with 4 Zn and 4 Ti (Ti–O–Ti 126°).", "Another structure of this formula, one from the Materials Project in space group R-3, lies 61 meV per atom below the crystal. That structure has a formation energy of −2.655 eV per atom and 10.3 Å³ per atom, and is listed with 10 atoms in its primitive cell. On its own mesh of k-points, that structure's gap is 3.5 eV in r²SCAN. The Materials Project or the COD lists a sample in that space group.", "No moments survive from a start with parallel spins.", "The band gap is indirect, from the zone-boundary point k = (0, 1, 0) to Γ. The least direct gap lies at the zone-boundary point k = (0, 1, 0). Here k is in the reciprocal axes of the conventional cell."]}, "run_times": {"relaxation_and_ground_state": ["The learned potential PET-MAD, first guess at the structure, which DFT may not use (10 atoms): 16 s on 4 vCPUs (AMD EPYC).", "r²SCAN single point, 2 runs (10 atoms): 12 s (135 k-points, spin-polarised) and 14 s (360 k-points) on 4 vCPUs (AMD EPYC).", "r²SCAN relaxation (10 atoms, 135 k-points, 7 steps): 17 s on 4 vCPUs (AMD EPYC).", "r²SCAN single point with band energies, 2 runs (10 atoms, 135 k-points): 10 s (bands at 25 k-points) and 16 s (bands at 99 k-points) on 4 vCPUs (AMD EPYC).", "Together these used 5.7 vCPU-minutes."]}}